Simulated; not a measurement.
{"formula": "KCrF6", "space_group": "R-3", "property": "magnetic ground state among collinear orders", "method": {"name": "r²SCAN+U (U = 1 eV on Cr)", "program": "dft", "known_error": "On oxides and halides with a U in our tests, it told rightly whether a magnet has a net moment or is an antiferromagnet in 158 of 184, missed measured ordered moments by 0.3 μB on average, and gave an order to 10 of 11 that really have none. Its competing phases and elements may have used one too. Put on one zero, their energies agreed within 0.13 meV per atom in nine of ten, but about one magnetic run in fifty ended in another state."}, "notes": ["The moments are spins alone, and a site's is that within a sphere whose radius is about 0.4 of its atom's shortest bond.", "In our tests on five chlorides and bromides, the gap in r²SCAN with a U was up to 1.5 eV too narrow. We have tested no fluoride, whose gap may be several eV too narrow."], "caution": "Some of these results are doubtful; see the notes after them.", "values": {"magnetic_order": "ferromagnetic", "kind_of_order_is_decided_in_this_method": false, "net_moment_μB_per_formula_unit": 1.0, "magnetisation_T": 0.11, "site_moments_μB": {"Cr": 0.87}, "list_of_orders": [{"order": "parallel spins", "energy_meV_per_magnetic_atom": 0}, {"order": "spins opposed in 1/3 of the Cr–Cr pairs at 4.84 Å", "energy_meV_per_magnetic_atom": 0.2}, {"order": "spins opposed in half of the Cr–Cr pairs at 4.84 Å", "energy_meV_per_magnetic_atom": 0.3}, {"order": "spins opposed in 2/3 of the Cr–Cr pairs at 4.84 Å", "energy_meV_per_magnetic_atom": 0.3}, {"order": "spins opposed in all of the Cr–Cr pairs at 4.84 Å", "energy_meV_per_magnetic_atom": 0.4}]}, "structure": {"cell": {"a": 7.3, "c": 7.15}, "sites": [["K", "3a", 0, 0, 0], ["Cr", "3b", 0, 0, 0.5], ["F", "18f", 0.0704, 0.2232, 0.6431]], "relaxed_in": "r²SCAN+U (U = 1 eV on Cr)", "starting_structure": "a calculated one from the Materials Project"}, "ground_state": {"method": "r²SCAN+U", "program": "dft", "energy_above_hull_meV_per_atom": 0}, "notes_on_the_results": {"notes": ["By their coarse meshes of k-points, the list's energies can be several meV off.", "The lowest orders that were compared lie within 1 meV per magnetic atom of each other, so in this method the crystal would order only below about 10 K, if at all, unless other pairs of spins couple more strongly.", "The magnetic order is undecided, since the lowest states are too close to rank with confidence. One of them has opposed spins and no net moment, and the values are for another.", "This is the lowest state found from six collinear starts. The list's distances and energies, per Cr, are from rougher runs with fewer k-points, on the structure relaxed from parallel spins. With the full k-points, and relaxed only where that promised a gain, the best other state lies 0.2 meV per Cr higher. In the rougher runs, an opposed order at +0.4 meV per Cr has a gap in r²SCAN+U that is 0.20 eV wider than parallel spins'. The list leaves out the state without moments, which lies at +777.", "The electrons with a U may settle in several states, and this is the lowest that a search found in this cell."]}}